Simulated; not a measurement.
{"molecule": "AgBr", "what": "How silver monobromide ionises, takes up an electron and breaks into ions, in the gas", "formula": "AgBr", "about": "Each species is calculated as one molecule in vacuum, in its lowest form found. Molecules are chosen to fill series, and some have never been made.", "series": ["The ions of MBr, in the gas", "The ions of AgX, in the gas", "Ions by the loss of Br from MBr, in the gas", "Ions by the loss of X from AgX, in the gas"], "method": {"program": "PySCF 2.15.1, with density fitting. Our own code converges most of its orbitals, by direct minimisation, moves the atoms, and does some of its sums in a faster order.", "structures": "Relaxed in ωB97X-D3(BJ) and def2-TZVP (def2-SVP on C and H past 12 atoms), with core potentials beyond Kr, and with diffuse s and p functions for an anion. Differences of its forces gave the harmonic vibrations. Hirshfeld's charges and spins rest on spherical, spin-restricted Hartree–Fock atoms in their ground configurations, with fractional fillings.", "search": "A neutral's shapes, conformers and spins were searched with the learned potential OrbMol-v2, and then with DFT. Each ion was relaxed in its likely spins, first in def2-SVP, from the neutral's structure, from forms that the potential proposed and, with up to 8 atoms, from stretched and bent ones. It's the lowest form that any start reached, even if its bonds changed. Other isomers weren't searched for, and may lie lower.", "energies": "Differences of single points on those structures, with all electrons and scalar relativity (X2C), in x2c-TZVPPall with diffuse s, p and d functions (on H, x2c-TZVPall with a diffuse s). Each electronic state is the lowest found in ωB97X-D3(BJ), and the other methods start from it. Open shells are unrestricted, and so is a singlet where that was found to lower it. The main method is ωB97M-V, whose VV10 term is added after convergence, and B2GP-PLYP is a double hybrid. Each species has the spin that is lowest in ωB97M-V, unless all three other functionals put another lower. PBE0, and r²SCAN more so, tend to spread a hole or an extra electron too widely, which makes such ions too stable. An anion counts only if it holds its electron, in ωB97M-V and at its own structure, since the energy of one that doesn't depends on the basis.", "CCSD(T)": "On BHandHLYP's determinant of the same state, in x2c-QZVPPall with diffuse s to f functions (on H, x2c-TZVPPall with diffuse s and p). The empty orbitals are cut to the natural ones with fillings over about 10⁻⁴, and MP2 adds the rest. The valence is correlated, with the outer core of groups 1 to 12 and the filled d shell of groups 13 and 14. It isn't extrapolated to a complete basis.", "shared_terms": "Every method's value includes the same spin–orbit shift, from two-component X2C with Boettger's screening, in a split-valence basis, with 30% exact and 70% non-collinear Slater exchange, whose spin part is scaled where a transition metal's spin would otherwise change. In tests that scaling itself lowered a state by up to 0.14 eV (2% of an ionisation energy), and which states had it isn't recorded. The shift can also miss much of a degenerate level's lowering, which matters most in small radicals of heavy metals. Adiabatic values and thresholds are for 0 K, with the same unscaled zero-point energies. Vertical ones have none. An affinity is positive where the anion lies below the neutral.", "neutrals_whose_search_was_refined_in_PBE0-D3(BJ)_in_dft": ["AgBr"]}, "checks_against_measurements": ["On 24 measured vertical ionisation energies of transition metals' compounds (d⁰ and d¹⁰ halides and oxides, metallocenes and two carbonyls), ωB97M-V is off by a mean of 0.22 eV (2.3%), which passes the limit of 5% that was set beforehand, as do its trends. Its mean signed error is -0.7%, and its largest is 0.64 eV. Its differences between related molecules are 32% off, and 27 of the 30 that are clearly not zero have the right sign. The other methods' mean errors are PBE0-D3(BJ) 3.5% on 24, r²SCAN-D4 4.2% on 24, B2GP-PLYP-D3(BJ) 4.2% on 24, CCSD(T) 1.6% on 16.", "On 23 measured adiabatic ionisation energies of transition metals' compounds (small oxides, carbonyls, Cp compounds and three monofluorides), ωB97M-V is off by a mean of 0.22 eV (2.9%), which passes the limit of 5% that was set beforehand, as do its trends. It had no case like this one, so this counts as unchecked.", "On 36 measured adiabatic electron affinities of transition metals' compounds (mostly oxides and carbonyls, with only two halides), ωB97M-V is off by a mean of 0.20 eV (9.8%), which passes the limit of 12% that was set beforehand, as do its trends. Its mean signed error is -5.6%, and its largest is 0.82 eV. Its differences between related molecules are 32% off, and 71 of the 72 that are clearly not zero have the right sign. The other methods' mean errors are PBE0-D3(BJ) 9.5% on 36, r²SCAN-D4 10.7% on 36, B2GP-PLYP-D3(BJ) 18.5% on 36, CCSD(T) 4.9% on 30.", "On 14 measured vertical detachment energies (two thirds of them of metal halides' closed-shell anions), ωB97M-V is off by a mean of 0.13 eV (2.7%), but that is too few to judge. It gave no value for 1 more. Its mean signed error is -2.0%, and its largest is 0.22 eV. Its differences between related molecules are 17% off, and 5 of the 5 that are clearly not zero have the right sign. The other methods' mean errors are PBE0-D3(BJ) 11.1% on 14, r²SCAN-D4 15.0% on 14, B2GP-PLYP-D3(BJ) 5.4% on 14, CCSD(T) 1.2% on 14.", "On 16 measured thresholds of dissociative ionisation (of halomethanes, three hydrides and three carbonyls), ωB97M-V is off by a mean of 0.25 eV (2.1%), which passes the limit of 3% that was set beforehand, as do its trends. It had no case like this one, so this counts as unchecked.", "Vertical affinities and the other thresholds have no check of their own."], "check_of_the_search": "120 of these molecules, of up to 25 atoms, were drawn at random and calculated again from other starts, with twice the search. Of 63 main-group ones, 59 kept their ionisation energies and adiabatic affinity within 0.05 eV (about 0.5% of an ionisation energy), and in 1 a value changed by over 0.2 eV or only one search found the ion. Of 57 with a transition metal, 54 kept their ionisation energies and adiabatic affinity within 0.05 eV (about 0.5% of an ionisation energy), and in none a value changed by over 0.2 eV or only one search found the ion.", "check_in_a_second_code": "Psi4 1.11 repeated ωB97M-V's single points for 56 small molecules drawn at random, from its own first guess and with no search for the electronic state. Of 99 adiabatic ionisation energies and affinities, 88 agree within 0.02 eV (about 0.2% of an ionisation energy, or 1% of an affinity), and 9 differ by over 0.1 eV. In 8 of those Psi4's total energies are the higher, as they would be if it stopped in a higher state. The median difference is 0.3 meV. ", "doubts": ["Some of these results are doubtful; see the notes after them."], "ionisation": {"vertical_ionisation_energy": {"eV": {"ωB97M-V": 9.28, "PBE0-D3(BJ)": 9.37, "r²SCAN-D4": 9.43, "B2GP-PLYP-D3(BJ)": 9.36, "CCSD(T)": 9.4}, "agreement": "They agree on its sign, and span 0.15 eV (2% of ωB97M-V's).", "of_which_eV": {"spin–orbit": -0.17}}, "adiabatic_ionisation_energy": {"eV": {"ωB97M-V": 9.2, "PBE0-D3(BJ)": 9.32, "r²SCAN-D4": 9.41, "B2GP-PLYP-D3(BJ)": 9.28, "CCSD(T)": 9.33}, "agreement": "They agree on its sign, and span 0.21 eV (2% of ωB97M-V's).", "of_which_eV": {"zero-point": -0.01, "spin–orbit": -0.16}}, "the_ion's_relaxation_from_the_neutral's_structure_in_ωB97M-V_eV": -0.08, "the_orbital_that_is_emptied_in_ωB97M-V": {"percent_on": {"Br 4p": 96}, "rms_radius_Å": 1.4, "without_that_electron_it_is_a": "doublet"}}, "attachment": {"vertical_electron_affinity": {"eV": {"ωB97M-V": 1.33, "PBE0-D3(BJ)": 1.47, "r²SCAN-D4": 1.59, "B2GP-PLYP-D3(BJ)": 1.44, "CCSD(T)": 1.49}, "agreement": "They agree on its sign, and span 0.26 eV (20% of ωB97M-V's).", "of_which_eV": {"spin–orbit": 0.0}}, "adiabatic_electron_affinity": {"eV": {"ωB97M-V": 1.44, "PBE0-D3(BJ)": 1.57, "r²SCAN-D4": 1.68, "B2GP-PLYP-D3(BJ)": 1.54, "CCSD(T)": 1.58}, "agreement": "They agree on its sign, and span 0.24 eV (17% of ωB97M-V's).", "of_which_eV": {"zero-point": 0.01, "spin–orbit": 0.0}}, "anion's_vertical_detachment_energy": {"eV": {"ωB97M-V": 1.54, "PBE0-D3(BJ)": 1.67, "r²SCAN-D4": 1.79, "B2GP-PLYP-D3(BJ)": 1.65, "CCSD(T)": 1.7}, "agreement": "They agree on its sign, and span 0.25 eV (16% of ωB97M-V's).", "of_which_eV": {"spin–orbit": 0.0}}, "the_ion's_relaxation_from_the_neutral's_structure_in_ωB97M-V_eV": -0.1, "the_extra_electron's_orbital_in_the_relaxed_anion_in_ωB97M-V": {"percent_on": {"Ag 5s": 74, "Br 4p": 11, "beyond the free atoms' filled and partly filled shells": 12}, "rms_radius_Å": 2.4, "without_that_electron_it_is_a": "singlet"}}, "breaking": {"a_threshold_is": "The least energy that an electron has to bring, for two parts at rest in their lowest forms. An ion can appear later than that, since no barrier or rate of breaking is calculated, and attachment happens only at the molecule's resonances, which aren't calculated either. A negative threshold means that the step gives out energy. To break a bond into neutrals or an ion pair, an electron usually has to excite the molecule first, which can take several eV more than the energy given. Only the breaks that are listed were calculated, and another, such as one within a ligand or the loss of H2 or HX, may need less.", "breaks": [{"parts": [{"species": "Ag", "name": "silver atom", "spins": {"Ag": "doublet", "Ag⁺": "singlet", "Ag⁻": "singlet"}, "in_ωB97M-V_eV": {"adiabatic ionisation energy": 7.26, "adiabatic electron affinity": 1.09}}, {"species": "Br", "name": "bromine atom", "spins": {"Br": "doublet", "Br⁺": "triplet", "Br⁻": "singlet"}, "in_ωB97M-V_eV": {"adiabatic ionisation energy": 11.71, "adiabatic electron affinity": 3.23}}], "thresholds": [{"bond dissociation energy at 0 K": "AgBr → Ag + Br", "eV": {"ωB97M-V": 2.86, "PBE0-D3(BJ)": 2.76, "r²SCAN-D4": 2.84, "B2GP-PLYP-D3(BJ)": 2.74, "CCSD(T)": 2.75}, "agreement": "They agree on its sign, and span 0.12 eV (4% of ωB97M-V's).", "of_which_eV": {"zero-point": -0.02, "spin–orbit": -0.15}}, {"dissociative ionisation": "e⁻ + AgBr → Ag⁺ + Br + 2 e⁻", "eV": {"ωB97M-V": 10.13, "PBE0-D3(BJ)": 10.39, "r²SCAN-D4": 10.63, "B2GP-PLYP-D3(BJ)": 10.29, "CCSD(T)": 10.31}, "agreement": "They agree on its sign, and span 0.50 eV (5% of ωB97M-V's).", "of_which_eV": {"zero-point": -0.02, "spin–orbit": -0.14}, "dissociation_energy_of_AgBr⁺_into_these_in_ωB97M-V_eV": 0.93}, {"dissociative ionisation": "e⁻ + AgBr → Ag + Br⁺ + 2 e⁻", "eV": {"ωB97M-V": 14.57, "PBE0-D3(BJ)": 14.5, "r²SCAN-D4": 14.65, "B2GP-PLYP-D3(BJ)": 14.41, "CCSD(T)": 14.43}, "agreement": "They agree on its sign, and span 0.24 eV (2% of ωB97M-V's).", "of_which_eV": {"zero-point": -0.02, "spin–orbit": -0.2}, "dissociation_energy_of_AgBr⁺_into_these_in_ωB97M-V_eV": 5.38}, {"dissociative attachment": "e⁻ + AgBr → Ag⁻ + Br", "eV": {"ωB97M-V": 1.78, "PBE0-D3(BJ)": 1.64, "r²SCAN-D4": 1.62, "B2GP-PLYP-D3(BJ)": 1.59, "CCSD(T)": 1.47}, "agreement": "They agree on its sign, and span 0.31 eV (17% of ωB97M-V's).", "of_which_eV": {"zero-point": -0.02, "spin–orbit": -0.15}, "dissociation_energy_of_AgBr⁻_into_these_in_ωB97M-V_eV": 3.22}, {"dissociative attachment": "e⁻ + AgBr → Ag + Br⁻", "eV": {"ωB97M-V": -0.37, "PBE0-D3(BJ)": -0.51, "r²SCAN-D4": -0.49, "B2GP-PLYP-D3(BJ)": -0.5, "CCSD(T)": -0.51}, "agreement": "They agree on its sign, and span 0.14 eV (38% of ωB97M-V's).", "of_which_eV": {"zero-point": -0.02, "spin–orbit": 0.01}, "dissociation_energy_of_AgBr⁻_into_these_in_ωB97M-V_eV": 1.07}, {"ion pair": "e⁻ + AgBr → Ag⁺ + Br⁻ + e⁻", "eV": {"ωB97M-V": 6.9, "PBE0-D3(BJ)": 7.13, "r²SCAN-D4": 7.3, "B2GP-PLYP-D3(BJ)": 7.06, "CCSD(T)": 7.05}, "agreement": "They agree on its sign, and span 0.40 eV (6% of ωB97M-V's).", "of_which_eV": {"zero-point": -0.02, "spin–orbit": 0.01}}]}], "notes": ["In ωB97M-V the lowest dissociative ionisation here is e⁻ + AgBr → Ag⁺ + Br + 2 e⁻, at 10.13 eV. It's the lowest in the other methods too.", "In ωB97M-V the lowest dissociative attachment here is e⁻ + AgBr → Ag + Br⁻, at -0.37 eV. It's the lowest in the other methods too."]}, "structures": [{"species": "AgBr", "spin": "singlet", "in_ωB97X-D3(BJ)": {"parts": [{"part": "Ag", "count": 1, "Hirshfeld_charge_e": 0.4}, {"part": "Br", "count": 1, "distances_Å": {"Ag–Br": 2.406}, "Hirshfeld_charge_e": -0.4}], "zero_point_energy_eV": 0.016, "harmonic_wavenumbers_cm⁻¹": "252", "atoms_Å": "Ag 0.000 0.000 0.000; Br 0.067 0.893 2.233"}}, {"species": "AgBr⁺", "spin": "doublet", "⟨S²⟩_in_ωB97M-V": 0.75, "starts_relaxed": {"by DFT": 4}, "in_ωB97X-D3(BJ)": {"parts": [{"part": "Ag", "count": 1, "Hirshfeld_charge_e": 0.71, "Hirshfeld_spin": 0.04}, {"part": "Br", "count": 1, "distances_Å": {"Ag–Br": 2.555}, "Hirshfeld_charge_e": 0.29, "Hirshfeld_spin": 0.96}], "zero_point_energy_eV": 0.01, "harmonic_wavenumbers_cm⁻¹": "163", "atoms_Å": "Ag 0.000 0.000 0.000; Br 0.083 0.927 2.380"}}, {"species": "AgBr⁻", "spin": "doublet", "⟨S²⟩_in_ωB97M-V": 0.75, "starts_relaxed": {"by DFT": 4}, "in_ωB97X-D3(BJ)": {"parts": [{"part": "Ag", "count": 1, "Hirshfeld_charge_e": -0.38, "Hirshfeld_spin": 0.92}, {"part": "Br", "count": 1, "distances_Å": {"Ag–Br": 2.579}, "Hirshfeld_charge_e": -0.62, "Hirshfeld_spin": 0.08}], "zero_point_energy_eV": 0.01, "harmonic_wavenumbers_cm⁻¹": "167", "atoms_Å": "Ag 0.000 0.000 0.000; Br 0.083 0.935 2.402"}}], "notes_on_the_results": {"doubts": ["ωB97M-V's vertical ionisation energy is 0.31 eV (3%) below the measured value that our check had for this molecule. Either may be at fault.", "The spin–orbit shift, which is only rough for a transition metal's ions, is 0.20 eV for e⁻ + AgBr → Ag + Br⁺ + 2 e⁻ (and over 0.1 eV for the adiabatic ionisation energy, the vertical ionisation energy and 3 more thresholds)."]}, "run_times": ["ωB97X-D3(BJ) relaxations of a neutral species, with its vibrations, and its single points in four functionals and with spin–orbit coupling, and its ions at that structure, its Hartree–Fock orbitals and its dipole in small fields, in PySCF, 3 runs (1 to 2 atoms): 18 to 147 s each on 4 vCPUs (AMD EPYC).", "CCSD(T) in a quadruple-zeta basis, in PySCF, 3 runs (2 atoms): 68 to 239 s each on 8 vCPUs (AMD EPYC).", "ωB97X-D3(BJ) relaxations of a cation, with its vibrations, and its single points in four functionals and with spin–orbit coupling, in PySCF, 3 runs (1 to 2 atoms): 17 to 128 s each on 4 vCPUs (AMD EPYC).", "ωB97X-D3(BJ) relaxations of an anion, with its vibrations, and its single points in four functionals and with spin–orbit coupling, in PySCF, 3 runs (1 to 2 atoms): 22 to 135 s each on 4 vCPUs (AMD EPYC).", "CCSD(T) in a quadruple-zeta basis, in PySCF, 6 runs (1 atoms): 10 to 39 s each on 4 vCPUs (AMD EPYC)."]}